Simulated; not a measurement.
{"property": "capture of carriers at a defect's level", "host": "Hf₀.₅Zr₀.₅O₂ in hafnia's polar orthorhombic form, with Hf and Zr in alternate (001) planes", "formula": "HfZrO4", "space_group": "Pc", "defect": "C on a site of O next to Sr on a site of Hf", "symbol": "C_O–Sr_Hf", "level": "(+3/+2)", "lies_on": "site 2 of O's 4 kinds (2 Hf and 1 Zr at a mean 2.11 Å in the crystal)", "method": "Every value is calculated by DFT, and not measured, in our plane-wave PAW DFT code. Each is under its method's name: the screened hybrid HSE06; DD-r²SCAN, which is r²SCAN with a share of 1/ε∞ = 0.205 of unscreened exact exchange; the middle-range hybrid HISS; or plain r²SCAN, whose gap is too narrow. The cell has 144 sites, on r²SCAN's lattice, with one mean-value k-point and smooth cutoffs centred on 510 eV (HSE06 and HISS) and 540 eV (DD-r²SCAN and r²SCAN). Each charge's start came from a search of many sites, shapes and spins in r²SCAN and HSE06, on an earlier build. HSE06 relaxed those starts. To find two states that a downhill path joins, one charge's structure is then given the other charge and relaxed. Each method relaxed both states at those spins, and followed each along the line through the minima, with closed shells kept unpolarised. Lower electronic states were searched for at both minima's structures, and not at the other points. The points take a looser SCF tolerance than the default, which moved a test's energy by under 0.2 meV. Where the carrier leaves its orbital on the defect, the difference of the two curves is extended as a straight line. Levels have Kumagai and Oba's correction (Phys. Rev. B 89, 195205), and count from that method's own band edges. The ions beyond the cell are added, as a second vibration that a point charge displaces, to the relaxation energies, Huang–Rhys factors, light, barriers and cross-sections. Cross-sections follow Alkauskas, Yan and Van de Walle (Phys. Rev. B 90, 075202), on each method's anharmonic curves. All take HSE06's electron–phonon coupling with the bands within 26 meV of the edge, uncorrected for the cell's charge, and a point charge's Sommerfeld factor at HSE06's harmonic mean mass. That analysis is by our own code. There is no spin–orbit coupling, dispersion term, vibrational entropy or narrowing of the gap by vibrations.", "lab_check": {"result": "This kind missed most of the marks that were set before it was compared with measurements. Only its levels passed. The figures are HSE06's, mostly for Si, Ge and GaN, and no gate oxide or silicon nitride was checked.", "levels": "Passed in HSE06 and DD-r²SCAN, and missed in the other two. 55 of 57 were found, and missed by 0.13 eV on average (10% of the gap), and by up to 0.67. DD-r²SCAN's missed by 0.13, HISS's by 0.18 and r²SCAN's by 0.28. Differences within a host missed by 0.14 eV, which is 90% of their mean size, though those over 0.2 eV had the right sign in 93% of pairs. The only three in oxides (Ga₂O₃ and ZnO) were all about 0.4 eV too shallow (34 to 71% of their depth). HSE06's gaps of GaN and AlN are 8% too narrow, and the other hybrids' 5 to 16% too wide. Oxides' gaps may be further off.", "relaxation_energies": "Missed. 20 were too large by 0.17 eV on average (53% of the measured mean), as an offset and not a factor, and the other hybrids' were larger still. In GaN about 0.07 eV of that comes from how the measured ones are defined. Changes within a host were good to 28%, and those over 0.1 eV had the right sign in 96% of pairs. Ten phonon energies were 37% too low, largely as they leave out the ions beyond the cell.", "light": "Missed. All 16 energies were too low, by 0.45 eV on average (17%; DD-r²SCAN's missed by 12% and HISS's by 11%) and by up to 1.3 in ZnO, though changes over 0.2 eV within a host all had the right sign. Ten widths in GaN were within 11% on average, but their order was unreliable.", "cross_sections": "Missed badly. 30 of 44 got a value. The 16 that release under three times their relaxation energy were off by a median factor of 10, and by up to 10⁵. The other 14 were off by a median factor of about 6,000, and by up to 10¹⁰ or more, nearly all too low, as were all 7 at attractive centres.", "barriers": "Missed. The cross-sections' own had a value for only 11, which missed by 0.02 eV on average, or as much as their size. Of the 16 classical barriers on the curves, 8 were under 0.1 eV, and the rest were 0.12 to 2.3 eV. So a high barrier or a small cross-section here doesn't show that the real capture is slow."}, "known_error": "A random sample, of 69 levels of 25 defects, was repeated in HSE06 in a cell about twice as large, at one k-point. In gaps over 2 eV the levels moved by 0.3% of the gap on average, the relaxation energies by 1.5% of their mean and the barriers by 5% of theirs. In narrower gaps those were 1.3%, 7% and 27%, the last mostly in a few cases. Cross-sections typically moved under twofold, but at worst by over 10⁵ (in Ge). By the later, fuller set of those repeats, about one in nine distances between the minima, and one in seven Huang–Rhys factors, moved by 10% or more. Searching 26 crossings in all coordinates changed their barriers by about 20% of their mean, and lowered 5 by over 0.1 eV. In a small cell, VASP's HSE06 repeated 172 sums of the two relaxation energies to 0.3% of their mean in the wider gaps, and to 0.5% in the narrower. In one more it ended in another electronic state, and was 55% higher. A barrier that rests on an extended curve is rough. Searching 61 defects again, with three times the random moves, found a lower state at 7 of their 183 stable charges (4%).", "definitions": "Q is the mass-weighted distance along the straight line from the higher charge's minimum (x = 0) to the lower's (x = 1). A charge's relaxation energy is its energy at the other's structure above its own minimum. Its phonon energy is from the cell's curvature along Q about that minimum, and its Huang–Rhys factor counts the phonons in its relaxation. A barrier on the curves is the least classical energy at which the two states meet, with the carrier at its band's edge. Tunnelling or a crossing off the line can make a real activation energy far lower, and a repulsive centre's field adds to it. Marcus's is (released − λ)²/4λ, for the mean relaxation energy λ, where the two are within twofold. A capture is inverted if it releases more than the final charge's relaxation energy. Light's energies are vertical ones, between the level and that band's edge. They're given where they lie in the gap and both charges keep the carrier on the defect, and don't show that it glows. A width is at half height, for a Gaussian. It takes one vibration along the line for all those in the cell, and so is narrower than they would give wherever soft and stiff ones both take part. A cross-section is for direct capture by many phonons alone, into one final structure, and is the coefficient over √(3kT/m), with the density-of-states mass. It leaves out capture through excited or hydrogen-like states, other vibrations, Auger capture and light, so a real one can be far larger. The carrier is taken to be in its band, though many oxides trap holes by themselves. A host's atom between the sites, with an empty site beside it, has sometimes just swung aside by about 1 Å, with its bonds whole. A small v is a vacancy.", "notes_with_values_in_HSE06_unless_they_name_another_method": ["In this host HSE06 traps a hole with no defect, about 0.35 eV from its band's edge. So a defect binds one only by as much as its level is deeper than that.", "Some of these results are doubtful; see the notes after them."], "band_gap_eV": {"HSE06": 5.62, "DD-r²SCAN": 6.33, "HISS": 6.49, "r²SCAN": 4.47}, "level_above_valence_band_eV": {"HSE06": 3.77, "DD-r²SCAN": 4.24, "HISS": 4.49, "r²SCAN": 2.96}, "distance_between_the_minima_u½Å": {"HSE06": 2.25, "DD-r²SCAN": 2.24, "HISS": 2.25, "r²SCAN": 2.16}, "longest_move_of_an_atom_Å": {"HSE06": 0.18, "DD-r²SCAN": 0.18, "HISS": 0.19, "r²SCAN": 0.18}, "part_of_each_relaxation_energy_from_ions_beyond_the_cell_eV": 0.29, "states": [{"charge": 3, "net_spin_μB": 1, "structure_in_HSE06": "One C lies between the sites, with 3 O at 1.34 to 1.35 Å, 1 Sr at 2.36 Å, 1 Hf at 2.67 Å and 1 Zr at 2.77 Å. One Sr lies 0.95 Å from a 7-fold site of Hf, with 1 C at 2.36 Å and 8 O at 2.37 to 3.08 Å. A 3-fold site of O is empty, 3.45 Å from the C and 1.10 Å from the Sr. Those two atoms are 2.36 Å apart. Of the host's other atoms, these have drawn together: Zr–O from 3.23 to 2.71 Å. Of the host's other atoms, these have drawn apart: Zr–O from 2.26 to 3.29 Å.", "relaxation_energy_eV": {"HSE06": 1.43, "DD-r²SCAN": 1.5, "HISS": 1.58, "r²SCAN": 1.3}, "phonon_energy_meV": {"HSE06": 41, "DD-r²SCAN": 42, "HISS": 43, "r²SCAN": 40}, "Huang_Rhys_factor": {"HSE06": 32.0, "DD-r²SCAN": 32.0, "HISS": 33.0, "r²SCAN": 29.0}}, {"charge": 2, "net_spin_μB": 0, "structure_in_HSE06": "One C lies between the sites, with 3 O at 1.40 to 1.44 Å, 1 Sr at 2.23 Å, 1 Hf at 2.71 Å and 1 Zr at 2.80 Å. One Sr lies between the sites, with 1 C at 2.23 Å and 8 O at 2.37 to 3.07 Å. A 3-fold site of O is empty, 3.27 Å from the C and 1.05 Å from the Sr. Those two atoms are 2.23 Å apart. Of the host's other atoms, these have drawn apart: Zr–O from 2.26 to 3.31 Å.", "relaxation_energy_eV": {"HSE06": 1.2, "DD-r²SCAN": 1.27, "HISS": 1.38, "r²SCAN": 1.07}, "phonon_energy_meV": {"HSE06": 44, "DD-r²SCAN": 45, "HISS": 47, "r²SCAN": 42}, "Huang_Rhys_factor": {"HSE06": 24.0, "DD-r²SCAN": 25.0, "HISS": 27.0, "r²SCAN": 22.0}}], "electron_capture": {"reaction": "C_O–Sr_Hf(+3) + e⁻ → C_O–Sr_Hf(+2)", "centre": "attractive", "energy_released_eV": {"HSE06": 1.85, "DD-r²SCAN": 2.09, "HISS": 2.01, "r²SCAN": 1.51}, "barrier_on_the_curves_eV": {"r²SCAN": 0.07}, "Marcus's_barrier_eV": {"HSE06": 0.05, "DD-r²SCAN": 0.09, "HISS": 0.05, "r²SCAN": 0.02}, "emitted_light_eV": {"HSE06": 0.65, "DD-r²SCAN": 0.82, "HISS": 0.63, "r²SCAN": 0.44}, "its_width_at_0_K_eV": {"HSE06": 0.51, "DD-r²SCAN": 0.53}, "absorbed_light_that_frees_the_carrier_eV": {"HSE06": 3.27, "DD-r²SCAN": 3.59, "HISS": 3.59, "r²SCAN": 2.82}, "doubts_on_the_cross_section": "An attractive centre often captures much faster through its hydrogen-like states. A value over 2.4e-14 cm² passes what s-wave scattering allows at 300 K, so it only shows that the capture is very fast.", "direct_multiphonon_cross_section_at_300_K_cm²": {"HSE06": 8.6e-15, "DD-r²SCAN": 1.8e-15, "HISS": 1.3e-14, "r²SCAN": 3.4e-14}, "its_range_among_the_hybrids_in_decades": 0.9, "in_HSE06": {"coupling_eV_per_u½Å": 0.02, "coupling_taken_at": "C_O–Sr_Hf(+2)", "Sommerfeld_factor_at_300_K": 28.0, "coefficient_at_300_K_cm³_per_s": 7.5e-08, "cross_section_cm²": {"150 K": 1e-14, "450 K": 9.8e-15}, "its_activation_energy_near_300_K_eV": 0.0}}, "hole_capture": {"reaction": "C_O–Sr_Hf(+2) + h⁺ → C_O–Sr_Hf(+3)", "centre": "repulsive", "energy_released_eV": {"HSE06": 3.77, "DD-r²SCAN": 4.24, "HISS": 4.49, "r²SCAN": 2.96}, "Marcus's_barrier_eV": {"HSE06": 1.15, "DD-r²SCAN": 1.47, "HISS": 1.53, "r²SCAN": 0.66}, "emitted_light_eV": {"HSE06": 2.34, "DD-r²SCAN": 2.74, "HISS": 2.91, "r²SCAN": 1.65}, "its_width_at_0_K_eV": {"HSE06": 0.65, "DD-r²SCAN": 0.67, "HISS": 0.69, "r²SCAN": 0.63}, "absorbed_light_that_frees_the_carrier_eV": {"HSE06": 4.97, "DD-r²SCAN": 5.52, "HISS": 5.86, "r²SCAN": 4.02}, "direct_multiphonon_cross_section_at_300_K_cm²": {"HSE06": "under 1e-24", "DD-r²SCAN": "under 1e-24", "HISS": "under 1e-24", "r²SCAN": 1.7e-24}, "in_HSE06": {"coupling_eV_per_u½Å": 0.005, "coupling_taken_at": "C_O–Sr_Hf(+3)", "Sommerfeld_factor_at_300_K": 0.00048}}, "agreement_between_methods": {"the_level_lies": {"in the gap's upper half": "HSE06, DD-r²SCAN, HISS and r²SCAN"}, "the_lower_barrier_on_the_curves_is": {"the electron's": "HSE06, DD-r²SCAN, HISS and r²SCAN"}, "the_electron's_capture_is": {"inverted": "HSE06, DD-r²SCAN, HISS and r²SCAN"}, "the_hole's_capture_is": {"inverted": "HSE06, DD-r²SCAN, HISS and r²SCAN"}, "range_of_λ_among_the_hybrids_as_percent_of_its_mean": 12}, "atoms_in_HSE06": {"orbital_that_takes_the_carrier": "By Löwdin's projections at x = 0.5 and one k-point, which can make like atoms differ, it has 47% on C1 (mostly p), 10% on Sr1 (mostly d), 8% on O1 (mostly p) and 8% on O3 (mostly p), and 2% on the half of the atoms that is furthest from the defect.", "bonds_and_near_distances_that_change_most_Å_from_+3_to_+2": ["Zr2–O10 2.710 → 2.853", "C1–Sr1 2.365 → 2.234", "O1–Sr1 2.556 → 2.677", "O3–Sr1 2.789 → 2.905", "O1–Zr2 2.198 → 2.101", "O3–Hf2 2.300 → 2.204"], "columns": "atom | place at x = 0, in Å from the defect's middle | move to x = 1, in Å | moments at x = 0 and 1, in μB | Bader charges likewise", "nearest_atoms": ["C1 | 0.79 1.66 0.60 | -0.03 -0.18 -0.04 | 0.42 0.00 | 1.72 1.19", "Sr1 | -0.21 -0.37 -0.08 | 0.03 -0.07 0.01 | 0.11 0.00 | 1.54 1.45", "O1 | -0.43 1.89 1.10 | -0.02 0.08 -0.02 | 0.12 0.00 | -1.29 -1.28", "O2 | 1.73 1.91 1.52 | -0.03 -0.01 0.00 | 0.09 0.00 | -1.32 -1.31", "O3 | 1.19 1.98 -0.65 | 0.03 0.05 -0.04 | 0.12 0.00 | -1.29 -1.28", "O4 | -1.27 -3.31 -1.07 | -0.02 -0.08 -0.02 | 0.00 0.00 | -1.41 -1.42", "O5 | 2.08 -0.69 -0.61 | 0.03 -0.02 -0.02 | 0.01 0.00 | -1.35 -1.34", "Hf1 | -2.59 -2.46 0.28 | 0.02 0.00 -0.02 | 0.01 0.00 | 2.73 2.71", "Zr1 | 0.02 -2.46 -2.60 | -0.01 0.00 0.01 | 0.00 0.00 | 2.68 2.67", "O7 | -1.67 -1.21 1.75 | -0.03 -0.01 0.04 | 0.00 0.00 | -1.41 -1.41", "O8 | 0.89 -0.64 2.15 | -0.01 -0.02 0.07 | 0.01 0.00 | -1.33 -1.32", "O9 | -3.03 -0.70 -0.60 | -0.02 0.01 0.01 | 0.00 0.00 | -1.39 -1.39", "Hf2 | 3.13 2.89 0.19 | -0.06 -0.02 0.00 | 0.01 0.00 | 2.76 2.77", "Zr2 | 0.10 2.98 2.94 | -0.01 -0.04 -0.08 | 0.01 0.00 | 2.74 2.74", "O10 | 1.93 4.33 4.40 | 0.04 0.04 0.05 | 0.00 0.00 | -1.39 -1.39"]}, "curves_in_HSE06": {"columns": "x | Q in u½Å | the cell's energy in eV above its own minimum, of C_O–Sr_Hf(+3) | of C_O–Sr_Hf(+2). Brackets mark a point that the curve leaves out, as one charge's electrons are changing their state there or before it, and a dash one that wasn't obtained.", "points": ["-2.83 | -6.36 | 3.526 | –", "-1.51 | -3.40 | 1.212 | (2.942)", "-0.83 | -1.87 | 0.523 | 2.197", "-0.36 | -0.81 | 0.119 | 1.493", "0.00 | 0.00 | 0.000 | 0.917", "0.25 | 0.56 | 0.065 | 0.556", "0.50 | 1.12 | 0.272 | 0.263", "0.75 | 1.69 | 0.629 | 0.069", "1.00 | 2.25 | 1.140 | 0.000", "1.36 | 3.06 | 2.143 | 0.156", "1.70 | 3.82 | 3.368 | 0.609", "2.05 | 4.62 | 4.879 | 1.401", "2.43 | 5.46 | (6.624) | 2.596"]}, "host_crystal": {"primitive_cell_Å": ["0.0000 5.0511 0.0000", "-0.0077 0.0000 5.0781", "5.2654 0.0000 -0.0080"], "supercell_matrix": [[-2, 1, -1], [1, -2, -1], [-1, -2, 1]], "nearest_image_Å": 12.5, "means_over_directions_in_r²SCAN": {"optical_permittivity": 4.88, "static_permittivity": 23.6, "mean_longitudinal_optical_phonon_meV": 83}, "masses_of_one_band_and_valley_in_HSE06": {"electron": {"density_of_states": 1.8, "harmonic_mean": 1.8}, "hole": {"density_of_states": 2.5, "harmonic_mean": 1.7}}}, "notes_on_the_results": {"notes_with_values_in_HSE06_unless_they_name_another_method": ["In C_O–Sr_Hf(+3), C has left its site.", "C_O–Sr_Hf(+3) is never the lowest charge (a negative U), by at least 0.72 eV: +4 and +2 are equal at 2.99 eV from the valence band's edge, though their lowest states and its own aren't all on one kind of site.", "This C_O–Sr_Hf(+2) lies 1.49 eV above the lowest that was found at that charge, which lies on site 3 of O's 4 kinds (2 Hf and 2 Zr at a mean 2.19 Å in the crystal). The level between the two charges' lowest states, which needs a change of site, is at 2.28 eV from the valence band's edge.", "In C_O–Sr_Hf(+2), C has left its site."]}, "run_times": ["HSE06 relaxation and search for lower electronic states in our DFT code, 4 runs (144 atoms): 29 to 39 s each on one H100.", "HSE06 in our DFT code: both charges' relaxations, the points of both curves, and the searches for lower electronic states (144 atoms): 242 s on one H100.", "HSE06 relaxation of the perfect supercell, and band edges in the primitive cell, in our DFT code (144 atoms): 24 s on one H200.", "HSE06 electron–phonon couplings with the band edges in our DFT code (144 atoms): 139 s on one H100.", "DD-r²SCAN in our DFT code: both charges' relaxations, the points of both curves, and the searches for lower electronic states (144 atoms): 274 s on one H100.", "DD-r²SCAN relaxation of the perfect supercell, and band edges in the primitive cell, in our DFT code (144 atoms): 24 s on one H200.", "HISS in our DFT code: both charges' relaxations, the points of both curves, and the searches for lower electronic states (144 atoms): 375 s on one H100.", "HISS relaxation of the perfect supercell, and band edges in the primitive cell, in our DFT code (144 atoms): 34 s on one H200.", "r²SCAN in our DFT code: both charges' relaxations, the points of both curves, and the searches for lower electronic states (144 atoms): 1,006 s on 32 vCPUs (Intel Xeon 6975P-C).", "r²SCAN relaxation of the perfect supercell, and band edges in the primitive cell, in our DFT code (144 atoms): 17 s on 32 vCPUs (AMD EPYC)."]}